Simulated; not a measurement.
{"formula": "Ag2CdSiO4", "space_group": "I-4", "property": "Seebeck coefficient against doping and temperature", "of": {"carriers": "holes"}, "method": {"name": "Boltzmann equation at a constant relaxation time, on HSE06's bands with spin–orbit coupling, as our own script fitted them to its levels and r²SCAN's", "program": "The DFT code and BoltzTraP2 26.3.1", "known_error": "In our tests on 16 doped crystals with gaps under 1 eV in r²SCAN, it missed 66 measured coefficients by 20 μV/K in the median, and nine in ten by under 70."}, "notes": ["BoltzTraP2 interpolated the bands from 132 k-points that symmetry leaves distinct, and misses further points near the edges by about 1 meV.", "Each mass is that of one parabolic band with as many holes and the same conductivity or Seebeck coefficient.", "The values without an axis are for grains of all orientations side by side.", "While one sign of carrier conducts, the coefficient depends on how the relaxation time changes with energy, and not on its length. The second set of values has scattering in proportion to the density of states, which in doped crystals missed measurements by more, nearly always falling short, and sometimes had the wrong sign.", "The highest power factor is sought among the dopings of 10¹⁷ to 10²¹ per cm³ that give the coefficient the carriers' own sign, and leave the Fermi level within 0.5 eV of the gap.", "Doping only moves the Fermi level in the static crystal's bands, which is crude at 10²¹ per cm³. Phonon drag and polarons are left out, and whether the crystal can be so doped or so heated isn't calculated.", "The remaining notes are on the crystal's structure and ground state.", "r²SCAN puts Cu's and Ag's filled d levels too high, so such a compound's gap is typically 0.8 to 1.5 eV too narrow, and can close."], "caution": "Some of these results are doubtful; see the notes after them.", "values": {"net_doping_per_cm3": [1e+18, 1e+19, 1e+20, 1e+21], "seebeck_coefficient_microvolt_per_K": {"300 K": [518, 322, 143, 37], "600 K": [611, 413, 222, 77], "900 K": [664, 471, 277, 113]}, "seebeck_coefficient_with_scattering_by_density_of_states_microvolt_per_K": {"300 K": [465, 271, 101, 3], "600 K": [553, 356, 167, 14], "900 K": [568, 406, 212, 39]}, "seebeck_coefficient_by_axis_microvolt_per_K": {"a": {"300 K": [519, 322, 143, 37], "600 K": [611, 413, 222, 75], "900 K": [663, 469, 275, 109]}, "c": {"300 K": [518, 322, 143, 39], "600 K": [613, 415, 225, 89], "900 K": [668, 481, 288, 134]}}, "conductivity_over_relaxation_time_1e18_per_ohm_m_s": {"300 K": [0.024, 0.24, 2.3, 17], "600 K": [0.022, 0.22, 2.1, 16], "900 K": [0.018, 0.18, 1.8, 13]}, "conductivity_over_relaxation_time_by_axis_1e18_per_ohm_m_s": {"a": {"300 K": [0.03, 0.3, 2.9, 22], "600 K": [0.027, 0.27, 2.7, 20], "900 K": [0.023, 0.23, 2.2, 17]}, "c": {"300 K": [0.012, 0.11, 1.1, 8.4], "600 K": [0.01, 0.1, 1.0, 7.8], "900 K": [0.0091, 0.09, 0.87, 7.0]}}, "undoped_seebeck_coefficient_microvolt_per_K": {"600 K": -610, "900 K": -453}, "undoped_seebeck_coefficient_with_scattering_by_density_of_states_microvolt_per_K": {"600 K": -1012, "900 K": -704}, "undoped_seebeck_coefficient_by_axis_microvolt_per_K": {"a": {"600 K": -514, "900 K": -391}, "c": {"600 K": -850, "900 K": -607}}, "undoped_conductivity_over_relaxation_time_1e18_per_ohm_m_s": {"600 K": 2.5e-05, "900 K": 0.0025}, "undoped_conductivity_over_relaxation_time_by_axis_1e18_per_ohm_m_s": {"a": {"600 K": 2.7e-05, "900 K": 0.0027}, "c": {"600 K": 2.1e-05, "900 K": 0.0022}}, "undoped_carriers_of_each_sign_per_cm3": {"600 K": 250000000000000.0, "900 K": 2.8e+16}, "fermi_level_below_the_valence_band_top_eV": {"300 K": [-0.09, -0.03, 0.05, 0.25], "600 K": [-0.24, -0.12, 0.01, 0.23], "900 K": [-0.42, -0.24, -0.05, 0.19]}, "conductivity_mass_in_electron_masses": {"300 K": [1.2, 1.2, 1.2, 1.6], "600 K": [1.3, 1.3, 1.3, 1.8], "900 K": [1.5, 1.5, 1.6, 2.1]}, "seebeck_mass_in_electron_masses": {"300 K": [1.2, 1.2, 1.2, 1.2], "600 K": [1.2, 1.2, 1.3, 1.3], "900 K": [1.3, 1.3, 1.3, 1.4]}, "highest_power_factor_over_relaxation_time_1e10_W_per_m_K2_s": {"300 K": 4.8, "600 K": 12, "900 K": 19}, "doping_at_that_power_factor_per_cm3": {"300 K": 1e+20, "600 K": 3e+20, "900 K": 5e+20}, "seebeck_coefficient_at_that_power_factor_microvolt_per_K": {"300 K": 138, "600 K": 147, "900 K": 158}, "gap_of_these_bands_eV": 1.24}, "structure": {"cell": {"a": 5.837, "c": 6.243}, "sites": [["Ag", "2a", 0, 0, 0], ["Ag", "2c", 0, 0.5, 0.25], ["Cd", "2b", 0, 0, 0.5], ["Si", "2d", 0, 0.5, 0.75], ["O", "8g", 0.1512, 0.3277, 0.5978]], "relaxed_in": "r²SCAN", "starting_structure": "a calculated one from the Alexandria database"}, "ground_state": {"method": "r²SCAN", "program": "dft", "energy_above_hull_meV_per_atom": 73, "magnetic_order": "none"}, "notes_on_the_results": {"notes": ["The bands are r²SCAN's, corrected by a fit to HSE06's own levels at 57 k-points. Near the edges the fit misses a point that is left out of it by about 1 meV, on average.", "The bands have a gap of 1.24 eV, against a gap of 0.24 eV in r²SCAN with spin–orbit coupling.", "Within 0.3 eV of their top, the valence bands have maxima at the zone-boundary point k = (0, 0, 1) (one valley). Here k is in the reciprocal axes of the conventional cell. Valleys with a barrier of under 15 meV between them count as one.", "At 900 K and light doping, the undoped crystal's own electrons and holes shrink the second set's values, which then hang on the gap.", "The undoped values hang on the gap, and the coefficient above all on the assumption that electrons and holes have the same relaxation time. At 600 and 900 K they hold only for a perfect crystal, since a real one's defects can outnumber so few carriers. At 600 K the coefficient can be tens of μV/K off, since the sums count no state over 18 kT from the Fermi level. At 300 K the gap is too wide for the sums to give them."]}, "run_times": {"this_property": ["r²SCAN+SOC single point with band energies, 5 runs (8 atoms, 192 k-points): from 8 s (bands at 52 k-points) to 17 s (bands at 93 k-points) on 16 vCPUs (AMD EPYC), summing to 50 s.", "Gaussian-process model of a hybrid's correction to the bands, 3 runs: 2 s each on 4 vCPUs (Intel Xeon), summing to 6 s.", "HSE06+SOC single point with band energies, 2 runs (8 atoms, 32 k-points, light settings): 47 s (bands at 28 k-points) and 58 s (bands at 20 k-points) on 16 vCPUs (AMD EPYC).", "BoltzTraP2, band interpolation and Boltzmann transport (8 atoms, 8 bands, 132 irreducible k-points): 10 s on 4 vCPUs (Intel Xeon).", "BoltzTraP2, band interpolation and search for valleys (8 atoms, 8 bands, 132 irreducible k-points): 4 s on 4 vCPUs (Intel Xeon).", "Together these used 43 vCPU-minutes."]}}